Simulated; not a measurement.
{"material": "amorphous SiO₂/largely crystalline HfO₂ with an oxide layer of In", "family": "dipole layers between amorphous silica and largely crystalline hafnia", "design": {"dopant": "In", "codopant": null, "share": 50}, "added_cations_1e14_per_cm2": {"In": 7.26}, "method": "Learned potentials made this structure. NEP89 quenched the two films, and PET-MAD relaxed them, and then, with every mass set to 25 u, melted the middle of the stack at 5000 K, held it at 3200 K for 4.5 ps, cooled it to 1400 K in 9 ps and then to 100 K, and relaxed it. r²SCAN at 500 eV (PAW, Γ point, dipole correction) then relaxed it for up to 12 steps, towards 0.12 eV/Å. Atoms tagged 0 stayed where the potentials put them, and those tagged 2 moved as one body. The undoped stacks' and crystalline oxides' values were calculated beforehand in the DFT code, with the same PAW files. A threshold shift is the vacuum step of a blank, which is the same stack with a layer of HfO₂, less this stack's.", "check_against_measurements": "This method missed its check: for six elements, differences between mean shifts were 0.32 V off, where 0.25 was allowed and predicting no change gives 0.44. That supports a large change's direction, and not its size. The other quantities are unchecked. No measured shift was compared for In.", "limits": "There is no silicon channel, gate metal or fixed charge, and the layer was put at the interface by hand. The potentials have no explicit long-range electrostatics. PET-MAD's energies favour large dipoles more than r²SCAN's do, so it probably exaggerates differences between layers. The slab's free faces can set its gap. The melt's height is fixed by an assumed volume for each oxide, which the added thickness mostly repeats.", "note": "This is one small glass. Its step scatters from glass to glass by 0.6 to 1.2 V, depending on the layer, so only the mean of many is a prediction. A state's shares are as the DFT code divides it among the atoms, and another division would give other shares.", "zero_of_the_shifts": "The blank only adds HfO₂ to HfO₂, which should shift nothing, yet its vacuum step lies 0.26 ± 0.05 V from that of the stack with no layer, for an unknown cause. So the zero of these shifts is unsure by about that much, and those from the blank were mostly more negative than the measured ones. This layer's mean shift is negative from the blank and positive from the stack with no layer, so the calculation doesn't show which way it moves a threshold.", "threshold_shift_of_all_cells_V": {"mean": -0.026, "standard_error": 0.066, "cells": 124, "mean_from_the_stack_with_no_layer": 0.25}, "r2SCAN": {"vacuum_step_hafnia_less_silica_eV": -1.476, "slab_gap_eV": 2.814, "highest_filled_state_shares": {"O": 0.96, "Si": 0.01, "Hf": 0.02, "In": 0.02}, "lowest_empty_state_shares": {"O": 0.54, "Si": 0.01, "Hf": 0.08, "In": 0.36}, "threshold_shift_V": -0.117, "largest_force_left_eV_per_angstrom": 0.084, "dopants": {"In": {"effective_coordination_number": 4.49, "oxygen_bond_angstrom": 2.124, "share_of_its_oxygens_on_Si": 0.28, "share_of_its_oxygens_on_Hf": 0.75}}, "Si_O_Si_bridges": 43, "oxygens_on_one_Si": 10, "O_O_bonds": 0}, "structure_from_the_learned_potentials": {"cell_angstrom": [10.5, 10.5, 29.0], "elements": "O O O Si O O Si O O Si Si Si O O Si Si O Si O Si O Si Si Si O O Si O Si O O O Si Si O O Si O O Si O O Si O O O O O O O O O O Si O Si Si O O Si O O O O O O O O Si O O O O O O O Hf Hf Hf Hf Hf Hf O Hf O Hf O O O O Hf O Hf O O O Hf O O Hf O O O O O O Hf Hf O O O O Hf Hf O O O O O O O O O O Hf O O O O O Hf Hf Hf Hf O Hf O Hf O O O O O Hf In O In In O In In O O O O O In O O O O O In In", "tags": "10010000100000111011110111110010001010000100001011110011000110000111010121122221211111121222112222112211111121212121211121222121221122221212122111111111111111111111", "positions_angstrom": [[1.009, 10.293, 12.854], [1.394, 6.51, 7.465], [8.62, 4.161, 5.208], [9.343, 6.65, 13.356], [8.257, 10.079, 8.747], [5.277, 7.773, 5.679], [3.845, 8.242, 6.247], [9.301, 0.424, 6.646], [4.789, 8.339, 10.269], [4.896, 7.31, 8.958], [1.675, 0.043, 8.833], [8.517, 4.153, 8.336], [9.757, 8.275, 7.379], [2.667, 0.768, 7.796], [8.225, 9.428, 10.237], [6.678, 2.926, 11.246], [5.423, 2.133, 12.047], [6.628, 7.547, 6.533], [4.663, 5.847, 9.665], [1.498, 0.987, 11.801], [3.969, 2.184, 9.9], [4.751, 8.185, 11.928], [4.367, 3.67, 6.25], [3.113, 7.912, 14.215], [9.634, 9.787, 11.032], [5.595, 9.149, 12.901], [9.125, 6.458, 10.328], [9.958, 8.14, 13.079], [2.022, 5.938, 6.082], [6.277, 7.185, 8.1], [7.022, 10.211, 10.884], [3.202, 4.806, 6.116], [3.911, 0.792, 6.786], [8.727, 9.536, 7.297], [6.505, 2.569, 9.653], [3.847, 7.892, 7.851], [10.021, 9.629, 12.591], [3.892, 2.138, 5.828], [4.679, 3.568, 7.84], [0.535, 7.675, 8.185], [0.061, 2.708, 6.376], [8.133, 7.774, 10.279], [7.195, 4.681, 5.878], [7.486, 8.92, 6.465], [1.434, 8.998, 8.429], [0.747, 5.16, 5.366], [8.951, 0.01, 13.515], [3.81, 9.864, 6.005], [10.475, 6.972, 9.553], [7.881, 2.31, 12.089], [3.254, 8.326, 12.646], [2.868, 1.724, 12.31], [7.202, 4.192, 7.416], [10.064, 4.243, 6.027], [5.115, 6.6, 12.134], [4.971, 5.316, 11.19], [5.148, 2.332, 8.768], [7.341, 6.294, 5.817], [0.371, 0.977, 8.632], [3.935, 2.573, 11.471], [1.941, 0.235, 10.423], [2.702, 7.331, 5.493], [9.688, 4.899, 7.479], [8.979, 2.593, 8.452], [5.714, 4.137, 5.4], [9.422, 5.978, 11.858], [3.833, 4.197, 11.608], [8.47, 5.106, 9.649], [9.943, 1.676, 7.501], [2.468, 3.719, 15.898], [5.21, 1.019, 7.781], [3.516, 6.367, 14.395], [9.913, 0.871, 23.792], [2.276, 6.63, 16.788], [10.203, 9.596, 19.973], [1.164, 3.264, 21.776], [2.916, 4.681, 22.258], [1.164, 2.019, 23.364], [8.17, 7.263, 23.367], [3.858, 5.369, 16.062], [6.416, 4.682, 22.257], [8.884, 5.727, 18.45], [10.095, 1.967, 19.683], [7.988, 2.804, 19.735], [6.829, 0.785, 14.823], [1.104, 0.368, 19.167], [1.688, 9.629, 17.695], [8.175, 8.513, 21.785], [5.422, 1.855, 16.618], [1.166, 5.792, 21.977], [9.917, 9.927, 22.27], [1.167, 8.513, 21.784], [0.905, 3.574, 19.465], [4.728, 9.858, 17.807], [9.92, 8.56, 23.747], [2.915, 8.562, 23.74], [8.165, 2.016, 23.362], [2.914, 3.314, 23.733], [7.793, 7.177, 19.054], [3.439, 2.341, 17.007], [9.914, 3.312, 23.738], [4.665, 0.543, 21.974], [9.765, 4.605, 20.122], [9.954, 8.859, 15.983], [6.459, 9.85, 20.17], [2.789, 4.327, 20.087], [4.815, 0.287, 19.597], [3.498, 8.083, 17.583], [4.667, 5.796, 21.969], [8.371, 0.114, 17.736], [6.413, 3.313, 23.728], [3.797, 1.941, 19.02], [2.913, 9.93, 22.267], [5.234, 10.372, 15.841], [2.92, 6.119, 23.786], [6.204, 1.92, 19.663], [8.167, 0.54, 21.978], [3.08, 7.569, 19.383], [8.892, 3.209, 15.127], [10.494, 7.006, 18.357], [2.915, 0.873, 23.789], [4.959, 6.879, 16.984], [1.163, 0.541, 21.979], [4.663, 3.269, 21.774], [6.415, 9.93, 22.266], [6.378, 4.504, 11.361], [6.417, 6.119, 23.785], [10.399, 6.024, 14.453], [8.171, 3.264, 21.776], [8.168, 5.792, 21.974], [8.487, 10.169, 15.843], [4.728, 3.65, 19.625], [4.664, 2.019, 23.358], [4.668, 7.266, 23.364], [9.916, 6.117, 23.79], [9.917, 4.679, 22.262], [8.773, 6.271, 16.556], [1.167, 7.264, 23.369], [0.256, 4.448, 17.754], [6.418, 8.561, 23.738], [2.802, 10.306, 20.135], [4.666, 8.518, 21.782], [6.413, 0.873, 23.786], [0.276, 7.034, 16.144], [9.483, 2.171, 13.416], [4.363, 4.116, 17.721], [0.292, 3.119, 16.215], [1.434, 10.192, 15.568], [7.841, 6.749, 13.874], [6.986, 3.226, 16.103], [1.133, 7.738, 19.831], [6.555, 4.409, 20.14], [3.998, 8.814, 15.31], [1.506, 2.057, 17.982], [5.875, 4.87, 15.524], [3.259, 0.778, 15.719], [6.874, 6.802, 15.673], [0.003, 1.184, 15.433], [6.871, 8.956, 15.932], [0.337, 2.095, 11.915], [1.62, 8.261, 14.811], [7.991, 3.738, 17.973], [8.182, 9.131, 19.265], [6.795, 0.306, 12.764]]}, "structure_after_r2SCAN": {"cell_angstrom": [10.5, 10.5, 29.0], "elements": "O O O Si O O Si O O Si Si Si O O Si Si O Si O Si O Si Si Si O O Si O Si O O O Si Si O O Si O O Si O O Si O O O O O O O O O O Si O Si Si O O Si O O O O O O O O Si O O O O O O O Hf Hf Hf Hf Hf Hf O Hf O Hf O O O O Hf O Hf O O O Hf O O Hf O O O O O O Hf Hf O O O O Hf Hf O O O O O O O O O O Hf O O O O O Hf Hf Hf Hf O Hf O Hf O O O O O Hf In O In In O In In O O O O O In O O O O O In In", "tags": "10010000100000111011110111110010001010000100001011110011000110000111010121122221211111121222112222112211111121212121211121222121221122221212122111111111111111111111", "positions_angstrom": [[1.008, 10.244, 12.769], [1.394, 6.51, 7.465], [8.62, 4.161, 5.208], [9.366, 6.544, 13.181], [8.257, 10.079, 8.747], [5.277, 7.773, 5.679], [3.845, 8.242, 6.247], [9.301, 0.424, 6.646], [4.767, 8.393, 10.23], [4.896, 7.31, 8.958], [1.675, 0.043, 8.833], [8.517, 4.153, 8.336], [9.757, 8.275, 7.379], [2.667, 0.768, 7.796], [8.249, 9.316, 10.172], [6.686, 2.994, 11.206], [5.445, 2.202, 12.034], [6.628, 7.547, 6.533], [4.686, 5.88, 9.72], [1.555, 0.961, 11.746], [3.976, 2.228, 9.914], [4.682, 8.292, 11.876], [4.367, 3.67, 6.25], [2.917, 7.679, 13.955], [9.682, 9.727, 10.876], [5.277, 9.447, 12.922], [9.164, 6.384, 10.265], [10.047, 7.998, 12.822], [2.022, 5.938, 6.082], [6.277, 7.185, 8.1], [6.97, 9.898, 10.88], [3.202, 4.806, 6.116], [3.911, 0.792, 6.786], [8.727, 9.536, 7.297], [6.501, 2.61, 9.631], [3.847, 7.892, 7.851], [10.049, 9.512, 12.427], [3.892, 2.138, 5.828], [4.679, 3.568, 7.84], [0.535, 7.675, 8.185], [0.061, 2.708, 6.376], [8.171, 7.679, 10.199], [7.195, 4.681, 5.878], [7.486, 8.92, 6.465], [1.434, 8.998, 8.429], [0.747, 5.16, 5.366], [8.931, -0.148, 13.306], [3.81, 9.864, 6.005], [10.515, 6.922, 9.533], [7.903, 2.24, 11.903], [3.131, 8.232, 12.436], [2.885, 1.749, 12.293], [7.202, 4.192, 7.416], [10.064, 4.243, 6.027], [5.222, 6.746, 12.144], [5.023, 5.404, 11.255], [5.148, 2.332, 8.768], [7.341, 6.294, 5.817], [0.371, 0.977, 8.632], [3.945, 2.642, 11.477], [2.03, 0.196, 10.401], [2.702, 7.331, 5.493], [9.688, 4.899, 7.479], [8.979, 2.593, 8.452], [5.714, 4.137, 5.4], [9.478, 5.808, 11.739], [3.888, 4.265, 11.655], [8.424, 5.075, 9.631], [9.943, 1.676, 7.501], [2.341, 3.522, 15.48], [5.21, 1.019, 7.781], [3.279, 6.121, 14.014], [9.817, 0.67, 23.342], [2.219, 6.417, 16.493], [10.085, 9.426, 19.59], [1.068, 3.063, 21.326], [2.821, 4.48, 21.807], [1.068, 1.818, 22.913], [8.074, 7.062, 22.917], [3.754, 5.131, 15.66], [6.32, 4.481, 21.806], [8.657, 5.5, 18.137], [9.986, 1.789, 19.282], [7.919, 2.518, 19.293], [6.9, 0.785, 14.617], [0.973, 0.199, 18.798], [1.538, 9.423, 17.355], [8.079, 8.312, 21.334], [5.222, 1.64, 16.119], [1.07, 5.591, 21.526], [9.821, 9.726, 21.82], [1.072, 8.312, 21.333], [0.819, 3.412, 19.045], [4.635, 9.67, 17.33], [9.824, 8.358, 23.296], [2.819, 8.36, 23.29], [8.069, 1.815, 22.912], [2.818, 3.113, 23.282], [7.53, 6.952, 18.662], [3.29, 2.11, 16.578], [9.818, 3.111, 23.287], [4.569, 0.342, 21.523], [9.644, 4.393, 19.7], [9.813, 8.672, 15.714], [6.344, 9.627, 19.735], [2.709, 4.118, 19.645], [4.721, 0.065, 19.136], [3.508, 7.863, 17.199], [4.571, 5.595, 21.518], [8.268, -0.052, 17.488], [6.317, 3.112, 23.277], [3.722, 1.724, 18.564], [2.818, 9.728, 21.816], [5.094, 10.165, 15.303], [2.824, 5.918, 23.335], [6.101, 1.696, 19.228], [8.072, 0.338, 21.527], [3.052, 7.403, 19.01], [8.812, 3.195, 14.761], [10.268, 6.861, 18.093], [2.819, 0.672, 23.338], [4.919, 6.614, 16.598], [1.067, 0.34, 21.528], [4.567, 3.068, 21.323], [6.319, 9.729, 21.815], [6.422, 4.567, 11.4], [6.321, 5.918, 23.334], [10.355, 5.838, 14.273], [8.075, 3.063, 21.325], [8.072, 5.591, 21.523], [8.378, 10.013, 15.601], [4.659, 3.42, 19.174], [4.568, 1.818, 22.907], [4.572, 7.064, 22.913], [9.82, 5.916, 23.339], [9.821, 4.478, 21.811], [8.637, 6.076, 16.259], [1.071, 7.063, 22.918], [0.19, 4.393, 17.379], [6.322, 8.36, 23.287], [2.704, 10.124, 19.706], [4.57, 8.317, 21.331], [6.317, 0.672, 23.336], [0.18, 6.85, 15.958], [9.502, 2.022, 13.223], [4.264, 3.876, 17.274], [0.16, 3.085, 15.838], [1.251, 10.016, 15.265], [7.855, 6.779, 13.626], [6.863, 2.973, 15.655], [1.102, 7.588, 19.38], [6.492, 4.197, 19.666], [3.854, 8.515, 15.041], [1.401, 1.903, 17.633], [5.762, 4.654, 15.072], [3.09, 0.532, 15.302], [6.777, 6.604, 15.349], [-0.143, 1.078, 15.201], [6.736, 8.83, 15.548], [0.371, 2.032, 11.749], [1.464, 8.054, 14.588], [7.903, 3.469, 17.534], [8.089, 8.86, 18.924], [6.805, 0.367, 12.572]]}, "run_times": ["melt and quench of 2 cells with the learned potential PET-MAD, 64 runs (164 atoms): 2,241 to 4,167 s each on 4 vCPUs (AMD EPYC, Intel Xeon).", "r²SCAN relaxation, 127 runs (164 atoms): 98 to 1,196 s each on 16 vCPUs (AMD EPYC, Intel Xeon).", "HSE06 single point, 4 runs (164 atoms): 420 to 508 s each on 16 vCPUs (AMD EPYC)."]}